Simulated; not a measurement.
{"material": "amorphous Al₀.₈Er₀.₂O₁.₀₉N₀.₂₇ on Si₃Ge", "family": "amorphous insulators on silicon, germanium and other cubic channels", "design": {"channel": "Si3Ge", "host": "Al", "guest": "Er", "share": 0.2, "nitrogen": 0.2}, "what": "one periodic stack of amorphous Al₀.₈Er₀.₂O₁.₀₉N₀.₂₇ and Si₃Ge(001), with two interfaces", "formula": "Al47Er12Ge24N19O76Si64", "method": "A stack is periodic, with two abrupt interfaces on Si₃Ge(001), and has no native oxide, interlayer, hydrogen or fixed charge. The insulator has just enough extra anions to take the electrons of the faces' cut bonds. The channel is an unstrained, ordered cell of eight atoms, and not a random alloy. The insulator was melted and quenched between the faces by the learned potential PET-MAD, with every mass set to 25 u, under restraints that keep the channel whole, its back bonds free of anions, the anions apart and the film unpolarised. Then r²SCAN relaxed it for up to about eight steps at one k-point, with the channel's inner planes held, and lined up the two sides by the potentials at their atoms. The insulator's edges are medians over 6 cells of the glass alone, which PET-MAD quenched and r²SCAN relaxed. They are from PBE0 with 1/ε∞ of exact exchange, in one snapshot of PET-MAD's zero-point and 300 K vibrations. The channel's edges are HSE06's at r²SCAN's lattice, with the valence edge raised as spin–orbit coupling raises r²SCAN's. The code is our DFT code, but for the channel's lattice and spin–orbit shift and the glass's ε∞, which are VASP's.", "check_against_measurements": {"summary": "This method failed its check, against internal photoemission from one group on 12 channels and photoemission from seven groups on silicon. Between channels, a change in the insulator's conduction edge over the channel's valence edge was 0.68 eV off (root mean square), where 0.5 was allowed and predicting no change gives 0.70. A change of insulator was 0.69 eV off for electrons, against 0.64, and 0.87 for holes, against 0.92. Without silica, both were about twice as far off as predicting no change. Against internal photoemission, the conduction edges of insulators other than silica lay 0.5 eV too low on silicon, on average, and 0.5 eV too high on germanium. Barriers for holes were 0.7 eV too high on average, and Al₂O₃'s and HfO₂'s on silicon 0.9 to 2.3 eV too high. Nine of the alloy channels weren't compared, SiGe among them. The channel's gap, which the barrier for electrons subtracts, is unchecked, as are the density, the permittivity and the bonds.", "properties": {}}, "known_limit": "Where our DFT code holds a lanthanide's 4f shell in the core, it uses pslibrary's PAW files with an added f projector. That projector was set by agreement with VASP, so a repeat in VASP isn't wholly independent.", "caveats": ["The potential feels no long-range field, and it sets where the ions near the interface end up, and so the interface's dipole. Melting eight pairs again in r²SCAN moved their mean barriers by up to 0.7 eV, and the standard errors leave that out.", "A stack has a gap if r²SCAN gives it over 0.3 eV at its one k-point. The others are averaged in, and the mean is unsound if they are the majority.", "The learned potential treated Er as Y. DFT has Er with its 4f shell in the core, so the edges leave out any 4f levels.", "By our own rule, a cell is partly crystallised if its cations' strongest Bragg peak is over half a perfect crystal's. Glassy ones have 0.15 to 0.4 of it, and some lie between.", "The hybrid's gaps of these glasses can miss those of real films by about 2 eV either way. Silica's is 9.9 eV against a measured 8.9 (Afanas'ev and Stesmans, 2000)."], "against_photoemission": "This very pair wasn't compared. In the check's Al₂O₃ on Si, the insulator's conduction edge over the channel's valence edge is 1.37 eV below the median of 4 series of measurements (whose values span 0.6 eV), and the barrier for holes is 1.87 eV above the median of 6 series of measurements (whose values span 1.0 eV). Nitrogen moves the valence edge, and this design may miss by another amount.", "this_stack": {"electron_barrier_ev": null, "hole_barrier_ev": null, "r2scan_gap_at_one_k_point_ev": 0.938}, "mean_of_all_stacks": {"electron_barrier_ev": null, "hole_barrier_ev": null, "percent_with_a_gap": 80.0}, "partly_crystallised": false, "strongest_bragg_peak_of_the_cations": 0.217, "mean_atom_of_the_channel_faces": {"bonds_to_insulator_anions": 2.0, "bonds_to_insulator_cations": 0.062, "bonds_along_the_face": 0.0, "share_with_under_four_bonds": 0.0}, "largest_force_left_ev_angstrom": 0.09, "quench_ps": 13.8, "structure_from_learned_potential": {"lattice_angstrom": [[10.99, 0.0, 0.0], [0.0, 10.99, 0.0], [0.0, 0.0, 31.604]], "sites_fractional": [["Si", 0.9797, 0.9781, 0.4351], ["Si", 0.2942, 0.275, 0.4391], ["Si", 0.0257, 0.5211, 0.4402], ["Si", 0.2217, 0.7355, 0.4402], ["Si", 0.5299, 0.0242, 0.4405], ["Si", 0.7374, 0.2381, 0.4359], ["Si", 0.478, 0.4923, 0.4306], ["Si", 0.7751, 0.7711, 0.437], ["Ge", 0.1299, 0.3687, 0.3973], ["Si", 0.39, 0.1323, 0.394], ["Ge", 0.1228, 0.8723, 0.3925], ["Si", 0.3679, 0.6355, 0.3925], ["Ge", 0.6226, 0.3747, 0.3919], ["Si", 0.8762, 0.1259, 0.3929], ["Ge", 0.6265, 0.8756, 0.3948], ["Si", 0.8818, 0.6252, 0.3953], ["Si", 0.0013, 0.2514, 0.3501], ["Ge", 0.2551, 0.0043, 0.3506], ["Si", 0.9988, 0.7484, 0.348], ["Ge", 0.2473, 0.5012, 0.3491], ["Si", 0.5033, 0.2499, 0.3466], ["Ge", 0.7513, 0.0017, 0.3481], ["Si", 0.4986, 0.7531, 0.3495], ["Ge", 0.754, 0.5026, 0.3496], ["Si", 0.1236, 0.1264, 0.3043], ["Si", 0.3764, 0.3736, 0.3043], ["Si", 0.1236, 0.6264, 0.3043], ["Si", 0.3764, 0.8736, 0.3043], ["Si", 0.6236, 0.1264, 0.3043], ["Si", 0.8764, 0.3736, 0.3043], ["Si", 0.6236, 0.6264, 0.3043], ["Si", 0.8764, 0.8736, 0.3043], ["Si", 0.9986, 0.0014, 0.2618], ["Si", 0.2514, 0.2486, 0.2618], ["Si", 0.9986, 0.5014, 0.2618], ["Si", 0.2514, 0.7486, 0.2618], ["Si", 0.4986, 0.0014, 0.2618], ["Si", 0.7514, 0.2486, 0.2618], ["Si", 0.4986, 0.5014, 0.2618], ["Si", 0.7514, 0.7486, 0.2618], ["Ge", 0.1236, 0.3736, 0.2183], ["Si", 0.3764, 0.1264, 0.2183], ["Ge", 0.1236, 0.8736, 0.2183], ["Si", 0.3764, 0.6264, 0.2183], ["Ge", 0.6236, 0.3736, 0.2183], ["Si", 0.8764, 0.1264, 0.2183], ["Ge", 0.6236, 0.8736, 0.2183], ["Si", 0.8764, 0.6264, 0.2183], ["Si", 0.9986, 0.2486, 0.1739], ["Ge", 0.2514, 0.0014, 0.1739], ["Si", 0.9986, 0.7486, 0.1739], ["Ge", 0.2514, 0.5014, 0.1739], ["Si", 0.4986, 0.2486, 0.1739], ["Ge", 0.7514, 0.0014, 0.1739], ["Si", 0.4986, 0.7486, 0.1739], ["Ge", 0.7514, 0.5014, 0.1739], ["Si", 0.1236, 0.1264, 0.1304], ["Si", 0.3764, 0.3736, 0.1304], ["Si", 0.1236, 0.6264, 0.1304], ["Si", 0.3764, 0.8736, 0.1304], ["Si", 0.6236, 0.1264, 0.1304], ["Si", 0.8764, 0.3736, 0.1304], ["Si", 0.6236, 0.6264, 0.1304], ["Si", 0.8764, 0.8736, 0.1304], ["Si", 0.0023, 0.9985, 0.0865], ["Si", 0.2512, 0.2527, 0.0874], ["Si", 0.0018, 0.5008, 0.0858], ["Si", 0.2515, 0.7504, 0.0876], ["Si", 0.5044, 0.9992, 0.0896], ["Si", 0.7569, 0.2455, 0.0915], ["Si", 0.5004, 0.5015, 0.0879], ["Si", 0.7593, 0.7455, 0.0859], ["Ge", 0.1387, 0.3837, 0.0403], ["Si", 0.3839, 0.1289, 0.0489], ["Ge", 0.1217, 0.8672, 0.0414], ["Si", 0.389, 0.6392, 0.0452], ["Ge", 0.6346, 0.3706, 0.0509], ["Si", 0.8881, 0.1401, 0.047], ["Ge", 0.6422, 0.8864, 0.0459], ["Si", 0.8811, 0.6214, 0.0394], ["Si", 0.9856, 0.2813, 0.0021], ["Ge", 0.2742, 0.9937, 0.0035], ["Si", 0.0281, 0.7195, 0.9952], ["Ge", 0.2636, 0.531, 0.9951], ["Si", 0.5269, 0.2343, 0.0092], ["Ge", 0.7573, 0.0335, 0.9994], ["Si", 0.4947, 0.7889, 0.0059], ["Ge", 0.7522, 0.4771, 0.9984], ["O", 0.8185, 0.2169, 0.7356], ["Al", 0.7325, 0.9869, 0.6413], ["O", 0.4823, 0.3043, 0.6322], ["Al", 0.9352, 0.1349, 0.9233], ["Al", 0.5832, 0.1461, 0.6104], ["O", 0.3857, 0.1691, 0.8294], ["O", 0.267, 0.6458, 0.5971], ["Al", 0.6768, 0.7378, 0.6933], ["Al", 0.5618, 0.4903, 0.7327], ["O", 0.7257, 0.7361, 0.4849], ["N", 0.2003, 0.5079, 0.7627], ["O", 0.992, 0.0898, 0.8137], ["O", 0.4235, 0.4123, 0.7186], ["O", 0.2115, 0.161, 0.5618], ["O", 0.3981, 0.8945, 0.9949], ["Al", 0.1956, 0.6779, 0.741], ["Er", 0.6495, 0.8836, 0.5381], ["Al", 0.873, 0.3822, 0.5156], ["N", 0.2434, 0.619, 0.8541], ["O", 0.979, 0.6493, 0.8673], ["O", 0.7916, 0.2338, 0.8179], ["O", 0.7779, 0.4833, 0.8562], ["Al", 0.7374, 0.4836, 0.6529], ["Al", 0.9405, 0.0848, 0.5206], ["Al", 0.3745, 0.2887, 0.867], ["Al", 0.6469, 0.6072, 0.505], ["N", 0.6523, 0.5045, 0.954], ["Er", 0.1528, 0.1735, 0.6881], ["O", 0.5717, 0.6817, 0.5491], ["N", 0.6004, 0.2337, 0.5585], ["Al", 0.9811, 0.3764, 0.6192], ["Er", 0.6329, 0.1477, 0.9097], ["O", 0.3179, 0.6256, 0.5235], ["N", 0.4581, 0.4542, 0.5545], ["O", 0.8523, 0.3678, 0.6541], ["O", 0.9991, 0.0212, 0.5684], ["O", 0.0796, 0.7307, 0.5491], ["Er", 0.0898, 0.5367, 0.5504], ["O", 0.06, 0.764, 0.6456], ["Al", 0.0513, 0.4229, 0.7723], ["O", 0.0741, 0.509, 0.6242], ["O", 0.373, 0.4066, 0.8255], ["N", 0.7838, 0.2764, 0.4842], ["Al", 0.9647, 0.1479, 0.759], ["O", 0.858, 0.2486, 0.896], ["Al", 0.3554, 0.4741, 0.5088], ["Er", 0.5766, 0.4655, 0.8417], ["O", 0.3896, 0.8706, 0.6652], ["N", 0.3086, 0.895, 0.566], ["Al", 0.6954, 0.2331, 0.7722], ["O", 0.605, 0.3714, 0.7757], ["O", 0.6043, 0.8384, 0.8268], ["Al", 0.9611, 0.7905, 0.836], ["O", 0.6518, 0.9991, 0.5934], ["O", 0.091, 0.8455, 0.8143], ["Al", 0.7575, 0.264, 0.6851], ["O", 0.9504, 0.9053, 0.8741], ["O", 0.6281, 0.1344, 0.4566], ["Er", 0.9545, 0.8331, 0.5903], ["Er", 0.3847, 0.2705, 0.5734], ["Al", 0.8131, 0.6405, 0.8598], ["N", 0.2589, 0.1877, 0.4806], ["O", 0.7971, 0.7633, 0.7304], ["O", 0.3515, 0.519, 0.9448], ["N", 0.8288, 0.7274, 0.8092], ["O", 0.0646, 0.2744, 0.7515], ["N", 0.7436, 0.7543, 0.9003], ["Al", 0.8689, 0.8648, 0.9221], ["Er", 0.9767, 0.8715, 0.6971], ["O", 0.5385, 0.5695, 0.4687], ["N", 0.8274, 0.0186, 0.9465], ["Al", 0.2377, 0.7902, 0.8283], ["O", 0.9233, 0.5077, 0.7595], ["O", 0.2221, 0.3937, 0.5326], ["Al", 0.0944, 0.9903, 0.8496], ["O", 0.9756, 0.482, 0.4877], ["Er", 0.5192, 0.0105, 0.7007], ["Al", 0.6297, 0.6534, 0.9287], ["Al", 0.3515, 0.9281, 0.9085], ["O", 0.5, 0.6643, 0.6221], ["Al", 0.1803, 0.1631, 0.9258], ["Al", 0.8334, 0.068, 0.8268], ["Al", 0.5034, 0.4257, 0.9385], ["O", 0.5692, 0.1321, 0.766], ["N", 0.5375, 0.654, 0.7111], ["N", 0.5253, 0.3241, 0.891], ["Al", 0.6171, 0.4051, 0.5597], ["O", 0.4321, 0.0849, 0.6182], ["O", 0.4898, 0.5797, 0.7879], ["Al", 0.659, 0.6596, 0.6013], ["O", 0.7661, 0.7702, 0.5812], ["Al", 0.3312, 0.9571, 0.6189], ["Al", 0.0936, 0.5467, 0.855], ["Al", 0.3983, 0.2978, 0.6767], ["Al", 0.8998, 0.6624, 0.7597], ["O", 0.1298, 0.6228, 0.4545], ["Al", 0.2711, 0.4779, 0.7088], ["O", 0.0304, 0.0485, 0.7223], ["O", 0.6513, 0.8823, 0.6728], ["N", 0.3136, 0.7408, 0.7784], ["O", 0.7828, 0.0418, 0.521], ["O", 0.8757, 0.8762, 0.4471], ["O", 0.0499, 0.2321, 0.629], ["Al", 0.1037, 0.1064, 0.598], ["N", 0.51, 0.9798, 0.8942], ["N", 0.2655, 0.6338, 0.6877], ["Er", 0.2924, 0.9984, 0.5056], ["O", 0.7254, 0.4786, 0.5237], ["O", 0.1893, 0.0326, 0.6386], ["O", 0.7333, 0.0238, 0.8662], ["O", 0.0469, 0.203, 0.9615], ["N", 0.375, 0.4013, 0.4565], ["Al", 0.6868, 0.1719, 0.5135], ["O", 0.135, 0.6261, 0.9794], ["O", 0.069, 0.0919, 0.8944], ["O", 0.0422, 0.7249, 0.7413], ["O", 0.3284, 0.778, 0.9222], ["Al", 0.4173, 0.7082, 0.668], ["O", 0.0321, 0.0187, 0.481], ["O", 0.7951, 0.9852, 0.7818], ["Al", 0.3234, 0.554, 0.8037], ["N", 0.2663, 0.9386, 0.8556], ["O", 0.5564, 0.8688, 0.7539], ["O", 0.6674, 0.4104, 0.6968], ["N", 0.6722, 0.1371, 0.6625], ["Er", 0.4536, 0.9847, 0.8228], ["O", 0.8781, 0.3687, 0.9842], ["O", 0.5105, 0.6008, 0.8913], ["O", 0.932, 0.4157, 0.5679], ["O", 0.9618, 0.7876, 0.9573], ["Al", 0.7137, 0.8468, 0.7831], ["Al", 0.2395, 0.7594, 0.5431], ["O", 0.8828, 0.9454, 0.6445], ["Al", 0.4207, 0.6127, 0.5733], ["O", 0.0216, 0.414, 0.8339], ["O", 0.2547, 0.2784, 0.9019], ["O", 0.3668, 0.1678, 0.7096], ["O", 0.6743, 0.4921, 0.6029], ["Er", 0.4191, 0.2631, 0.7721], ["Al", 0.8693, 0.3471, 0.8521], ["Al", 0.6443, 0.8861, 0.8773], ["O", 0.6269, 0.1447, 0.9832], ["O", 0.4544, 0.319, 0.9767], ["O", 0.2687, 0.039, 0.9467], ["O", 0.9965, 0.2379, 0.5207], ["Al", 0.4747, 0.7269, 0.7602], ["O", 0.4937, 0.9709, 0.4877], ["O", 0.245, 0.3528, 0.6752], ["Al", 0.351, 0.6364, 0.9032], ["Al", 0.1618, 0.6398, 0.6396], ["Al", 0.1554, 0.2506, 0.5183], ["O", 0.2432, 0.815, 0.4835], ["O", 0.5644, 0.7485, 0.9647], ["O", 0.7439, 0.6428, 0.655]]}, "structure_after_r2scan": {"lattice_angstrom": [[10.99, 0.0, 0.0], [0.0, 10.99, 0.0], [0.0, 0.0, 31.604]], "sites_fractional": [["Si", 0.9729, 0.9748, 0.4338], ["Si", 0.284, 0.2704, 0.4373], ["Si", 0.0188, 0.5197, 0.4392], ["Si", 0.215, 0.7347, 0.4355], ["Si", 0.5208, 0.0221, 0.4387], ["Si", 0.7296, 0.235, 0.4347], ["Si", 0.4684, 0.4891, 0.4295], ["Si", 0.7674, 0.7678, 0.4351], ["Ge", 0.1226, 0.3671, 0.3967], ["Si", 0.3839, 0.1317, 0.3929], ["Ge", 0.1166, 0.8744, 0.3904], ["Si", 0.3642, 0.6338, 0.3911], ["Ge", 0.6166, 0.3735, 0.3918], ["Si", 0.8718, 0.1258, 0.3928], ["Ge", 0.619, 0.8728, 0.3943], ["Si", 0.8754, 0.6222, 0.3946], ["Si", 0.9978, 0.2491, 0.3492], ["Ge", 0.2534, 0.0034, 0.3492], ["Si", 0.9948, 0.7455, 0.3473], ["Ge", 0.2438, 0.4985, 0.3484], ["Si", 0.5013, 0.2476, 0.346], ["Ge", 0.7484, 0.9995, 0.348], ["Si", 0.4953, 0.75, 0.3483], ["Ge", 0.7502, 0.4997, 0.3487], ["Si", 0.1236, 0.1264, 0.3043], ["Si", 0.3764, 0.3736, 0.3043], ["Si", 0.1236, 0.6264, 0.3043], ["Si", 0.3764, 0.8736, 0.3043], ["Si", 0.6236, 0.1264, 0.3043], ["Si", 0.8764, 0.3736, 0.3043], ["Si", 0.6236, 0.6264, 0.3043], ["Si", 0.8764, 0.8736, 0.3043], ["Si", 0.9986, 0.0014, 0.2618], ["Si", 0.2514, 0.2486, 0.2618], ["Si", 0.9986, 0.5014, 0.2618], ["Si", 0.2514, 0.7486, 0.2618], ["Si", 0.4986, 0.0014, 0.2618], ["Si", 0.7514, 0.2486, 0.2618], ["Si", 0.4986, 0.5014, 0.2618], ["Si", 0.7514, 0.7486, 0.2618], ["Ge", 0.1236, 0.3736, 0.2183], ["Si", 0.3764, 0.1264, 0.2183], ["Ge", 0.1236, 0.8736, 0.2183], ["Si", 0.3764, 0.6264, 0.2183], ["Ge", 0.6236, 0.3736, 0.2183], ["Si", 0.8764, 0.1264, 0.2183], ["Ge", 0.6236, 0.8736, 0.2183], ["Si", 0.8764, 0.6264, 0.2183], ["Si", 0.9986, 0.2486, 0.1739], ["Ge", 0.2514, 0.0014, 0.1739], ["Si", 0.9986, 0.7486, 0.1739], ["Ge", 0.2514, 0.5014, 0.1739], ["Si", 0.4986, 0.2486, 0.1739], ["Ge", 0.7514, 0.0014, 0.1739], ["Si", 0.4986, 0.7486, 0.1739], ["Ge", 0.7514, 0.5014, 0.1739], ["Si", 0.1236, 0.1264, 0.1304], ["Si", 0.3764, 0.3736, 0.1304], ["Si", 0.1236, 0.6264, 0.1304], ["Si", 0.3764, 0.8736, 0.1304], ["Si", 0.6236, 0.1264, 0.1304], ["Si", 0.8764, 0.3736, 0.1304], ["Si", 0.6236, 0.6264, 0.1304], ["Si", 0.8764, 0.8736, 0.1304], ["Si", 0.0011, 0.9981, 0.086], ["Si", 0.2505, 0.2509, 0.0869], ["Si", 0.0007, 0.4987, 0.0851], ["Si", 0.2491, 0.7508, 0.0871], ["Si", 0.5041, 0.9975, 0.0892], ["Si", 0.7544, 0.2468, 0.0909], ["Si", 0.4992, 0.5013, 0.0874], ["Si", 0.757, 0.7451, 0.0855], ["Ge", 0.1332, 0.3761, 0.0385], ["Si", 0.3799, 0.1236, 0.0479], ["Ge", 0.1162, 0.8641, 0.0396], ["Si", 0.383, 0.6361, 0.0442], ["Ge", 0.6273, 0.3661, 0.0489], ["Si", 0.881, 0.1351, 0.046], ["Ge", 0.6345, 0.8799, 0.0439], ["Si", 0.8741, 0.6156, 0.0387], ["Si", 0.9765, 0.2749, 0.0003], ["Ge", 0.271, 0.9866, 0.003], ["Si", 0.0197, 0.7129, 0.9944], ["Ge", 0.2533, 0.5276, 0.9955], ["Si", 0.5209, 0.2262, 0.0073], ["Ge", 0.7489, 0.0272, 0.9987], ["Si", 0.4852, 0.7836, 0.0031], ["Ge", 0.7462, 0.4691, 0.9962], ["O", 0.7993, 0.2032, 0.7321], ["Al", 0.7143, 0.9741, 0.6403], ["O", 0.4454, 0.3067, 0.631], ["Al", 0.9186, 0.1229, 0.9219], ["Al", 0.569, 0.1272, 0.6056], ["O", 0.3752, 0.1535, 0.8263], ["O", 0.2463, 0.6093, 0.5992], ["Al", 0.6562, 0.7272, 0.6922], ["Al", 0.5399, 0.4791, 0.732], ["O", 0.7161, 0.7327, 0.483], ["N", 0.1775, 0.4977, 0.7632], ["O", 0.9739, 0.0699, 0.8111], ["O", 0.4004, 0.4009, 0.719], ["O", 0.2002, 0.151, 0.5595], ["O", 0.3913, 0.8885, 0.9869], ["Al", 0.1753, 0.6675, 0.7426], ["Er", 0.6424, 0.8726, 0.5358], ["Al", 0.8653, 0.3789, 0.5141], ["N", 0.227, 0.5998, 0.8539], ["O", 0.9602, 0.6307, 0.8652], ["O", 0.7768, 0.2195, 0.8149], ["O", 0.7565, 0.4688, 0.8528], ["Al", 0.7142, 0.4736, 0.6512], ["Al", 0.9297, 0.0735, 0.52], ["Al", 0.3609, 0.272, 0.8643], ["Al", 0.6358, 0.6039, 0.504], ["N", 0.6452, 0.4905, 0.9508], ["Er", 0.1322, 0.1612, 0.6866], ["O", 0.5583, 0.6782, 0.5471], ["N", 0.5879, 0.226, 0.5568], ["Al", 0.9604, 0.3653, 0.6187], ["Er", 0.6179, 0.1342, 0.9085], ["O", 0.2955, 0.6169, 0.5234], ["N", 0.4448, 0.4477, 0.5511], ["O", 0.827, 0.355, 0.651], ["O", 0.9854, 0.009, 0.568], ["O", 0.0637, 0.7187, 0.5471], ["Er", 0.0862, 0.5267, 0.555], ["O", 0.0432, 0.7536, 0.6446], ["Al", 0.0302, 0.4084, 0.7715], ["O", 0.0496, 0.4985, 0.6264], ["O", 0.3583, 0.3899, 0.8226], ["N", 0.7733, 0.2727, 0.4833], ["Al", 0.9452, 0.1325, 0.7568], ["O", 0.8366, 0.2327, 0.8938], ["Al", 0.338, 0.4663, 0.5072], ["Er", 0.5578, 0.4493, 0.8393], ["O", 0.3731, 0.864, 0.6629], ["N", 0.2858, 0.8824, 0.5637], ["Al", 0.6792, 0.2194, 0.7696], ["O", 0.5871, 0.3563, 0.7742], ["O", 0.5849, 0.8247, 0.8259], ["Al", 0.9442, 0.7743, 0.8357], ["O", 0.6394, 0.9838, 0.591], ["O", 0.0768, 0.8268, 0.8151], ["Al", 0.7337, 0.2518, 0.6825], ["O", 0.934, 0.8904, 0.8731], ["O", 0.6213, 0.1303, 0.454], ["Er", 0.9422, 0.822, 0.5895], ["Er", 0.3712, 0.2653, 0.5723], ["Al", 0.7939, 0.6253, 0.8579], ["N", 0.2441, 0.1793, 0.4774], ["O", 0.7769, 0.7511, 0.7291], ["O", 0.3389, 0.5055, 0.9447], ["N", 0.8108, 0.7161, 0.8079], ["O", 0.0428, 0.2604, 0.7501], ["N", 0.7284, 0.741, 0.8982], ["Al", 0.8541, 0.8506, 0.9215], ["Er", 0.9572, 0.8581, 0.6954], ["O", 0.5306, 0.5683, 0.4664], ["N", 0.8128, 0.0052, 0.945], ["Al", 0.2226, 0.7735, 0.8309], ["O", 0.9043, 0.4959, 0.7581], ["O", 0.2082, 0.3836, 0.5313], ["Al", 0.0767, 0.9749, 0.8488], ["O", 0.9723, 0.4767, 0.4865], ["Er", 0.5027, 0.9999, 0.7005], ["Al", 0.6168, 0.6388, 0.9271], ["Al", 0.3367, 0.9166, 0.9094], ["O", 0.4799, 0.6587, 0.6201], ["Al", 0.1631, 0.1507, 0.9239], ["Al", 0.8154, 0.0541, 0.8252], ["Al", 0.4949, 0.4127, 0.9357], ["O", 0.553, 0.1216, 0.7601], ["N", 0.5167, 0.6436, 0.7099], ["N", 0.5126, 0.3079, 0.8876], ["Al", 0.6036, 0.3984, 0.5567], ["O", 0.4153, 0.0772, 0.6099], ["O", 0.474, 0.5646, 0.7861], ["Al", 0.6413, 0.6526, 0.5992], ["O", 0.7551, 0.7594, 0.5788], ["Al", 0.3145, 0.9491, 0.6159], ["Al", 0.0764, 0.5281, 0.8548], ["Al", 0.3705, 0.2891, 0.6765], ["Al", 0.8803, 0.6507, 0.7583], ["O", 0.1235, 0.6232, 0.45], ["Al", 0.2484, 0.4677, 0.7101], ["O", 0.0103, 0.0348, 0.7192], ["O", 0.631, 0.8722, 0.6719], ["N", 0.2963, 0.7251, 0.78], ["O", 0.7709, 0.0322, 0.5186], ["O", 0.8682, 0.8727, 0.4443], ["O", 0.0327, 0.2216, 0.6275], ["Al", 0.0909, 0.0982, 0.5961], ["N", 0.494, 0.9689, 0.8929], ["N", 0.247, 0.6254, 0.6891], ["Er", 0.2856, 0.995, 0.5053], ["O", 0.7147, 0.4748, 0.522], ["O", 0.1764, 0.027, 0.6369], ["O", 0.7152, 0.0112, 0.8647], ["O", 0.0316, 0.1948, 0.9587], ["N", 0.3633, 0.3984, 0.4544], ["Al", 0.6771, 0.1645, 0.5118], ["O", 0.1272, 0.621, 0.9771], ["O", 0.0516, 0.0795, 0.8924], ["O", 0.0219, 0.7147, 0.7397], ["O", 0.3158, 0.763, 0.9172], ["Al", 0.3979, 0.6999, 0.6672], ["O", 0.0239, 0.0081, 0.4807], ["O", 0.7716, 0.9755, 0.7799], ["Al", 0.3055, 0.5388, 0.8031], ["N", 0.2499, 0.9275, 0.8552], ["O", 0.5349, 0.8581, 0.7529], ["O", 0.644, 0.3992, 0.6949], ["N", 0.6495, 0.1249, 0.659], ["Er", 0.4319, 0.9694, 0.824], ["O", 0.8731, 0.3643, 0.9806], ["O", 0.4965, 0.5805, 0.8898], ["O", 0.923, 0.4079, 0.5665], ["O", 0.9509, 0.7737, 0.9551], ["Al", 0.6946, 0.8351, 0.7823], ["Al", 0.2177, 0.7568, 0.5352], ["O", 0.8636, 0.9286, 0.6432], ["Al", 0.3975, 0.6011, 0.5734], ["O", 0.001, 0.3977, 0.8329], ["O", 0.2388, 0.2621, 0.8979], ["O", 0.3467, 0.1548, 0.7078], ["O", 0.6552, 0.4846, 0.6007], ["Er", 0.406, 0.2475, 0.7695], ["Al", 0.8483, 0.3324, 0.8504], ["Al", 0.6277, 0.8729, 0.8763], ["O", 0.6199, 0.1358, 0.9809], ["O", 0.4487, 0.3031, 0.9726], ["O", 0.2515, 0.0287, 0.9457], ["O", 0.9841, 0.2263, 0.5196], ["Al", 0.4558, 0.7147, 0.76], ["O", 0.4824, 0.9716, 0.4863], ["O", 0.2162, 0.3417, 0.6782], ["Al", 0.3364, 0.6175, 0.9025], ["Al", 0.1424, 0.6255, 0.6415], ["Al", 0.1423, 0.2409, 0.5163], ["O", 0.2382, 0.8139, 0.4794], ["O", 0.5508, 0.7359, 0.9618], ["O", 0.7218, 0.6334, 0.6533]]}, "definitions": "The barrier for holes is the channel's valence edge less the insulator's, and that for electrons is the insulator's conduction edge less the channel's. By our own rule, the glass's valence edge passes over one filled level for every 20 anions, which in oxides usually puts it 0.2 to 0.7 eV under the highest, and with nitrogen can put it further. Its conduction edge passes over up to as many empty levels that are spread over fewer than ten atoms.", "notes_on_the_results": {"why_null": "On silicon, melts by this potential put the conduction edges of Al₂O₃, AlN and ZrO₂ 0.9 to 1.7 eV below those from internal photoemission. Si₃Ge wasn't compared, but its faces are mostly silicon, so its barriers are left null too where the cations are mostly Al or mostly Zr."}, "run_times": ["r²SCAN and HSE06 on the channel's crystal in our DFT code (8 atoms): 120 s on 16 vCPUs (Intel Xeon).", "melt, quench and vibrations of the glass with PET-MAD, 6 runs (118 atoms): 1,490 to 2,742 s each on 4 vCPUs (AMD EPYC, Intel Xeon).", "r²SCAN relaxation of the glass in our DFT code, 6 runs (118 atoms): 100 to 1,030 s each on 16 vCPUs (AMD EPYC, Intel Xeon).", "levels of the glass in our DFT code, once with HSE06 and twice with dielectric-dependent PBE0, 6 runs (118 atoms): 161 to 964 s each on 16 vCPUs (AMD EPYC, Intel Xeon).", "melt and quench of the insulator on the channel with PET-MAD, 10 runs (242 atoms): 845 to 1,918 s each on 16 vCPUs (AMD EPYC, Intel Xeon).", "r²SCAN relaxation of the stack in our DFT code, 10 runs (242 atoms): 141 to 527 s each on 16 vCPUs (AMD EPYC, Intel Xeon)."]}